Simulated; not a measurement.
{"formula": "SbOF", "space_group": "Pnma", "property": "electric field gradients and quadrupole couplings", "method": {"name": "r²SCAN+rVV10", "program": "dft", "known_error": "In our tests on 74 crystals, 83 quadrupole couplings of various elements lay typically 10% from the measured ones, and within 25% four times in five, though small ones can be far off."}, "notes": ["The gradients are for atoms at rest. Vzz is the tensor's principal value of largest size. A coupling is the size of eQVzz/h, for the isotope's tabulated quadrupole moment Q (Stone, IAEA, INDC(NDS)-0833, 2021).", "Spin–orbit coupling is left out, which can move the gradients at and beside Sb. In our tests it moved some heavy elements' by next to nothing, and Bi's in Bi₂Se₃ by over half.", "The remaining notes are on the crystal's structure and ground state.", "A crystal with this formula and space group has been made, but this one began from another, predicted structure, and needn't have the same arrangement of atoms.", "The gap in r²SCAN+rVV10 is typically 20 to 30% too narrow, by our tests."], "caution": "The crystal's structure or ground state is in some doubt; see the notes after the results.", "structure": {"cell": {"a": 12.062, "b": 3.518, "c": 4.068}, "sites": [["Sb", "4c", 0.1474, 0.25, 0.2885], ["O", "4c", 0.251, 0.25, 0.905], ["F", "4c", 0.4125, 0.25, 0.4847]], "relaxed_in": "r²SCAN+rVV10", "starting_structure": "a calculated one from the Alexandria database"}, "values": {"sites": {"Sb": {"Vzz_1e21_V_per_m2": -39.7, "asymmetry": 0.3, "Vzz_axis": "at 13° to its shortest bond (to O)", "isotope": "121Sb", "quadrupole_coupling_size_MHz": 521, "highest_NQR_line_MHz": 154}, "O": {"Vzz_1e21_V_per_m2": -7.43, "asymmetry": 0.61, "isotope": "17O", "quadrupole_coupling_size_MHz": 4.6, "highest_NQR_line_MHz": 1.3}, "F": {"Vzz_1e21_V_per_m2": -6.67, "asymmetry": 0.65}}}, "ground_state": {"method": "r²SCAN+rVV10", "program": "dft", "energy_above_hull_meV_per_atom": 57, "magnetic_order": "none"}, "notes_on_the_results": {"notes": ["By Löwdin's projections, Sb's p orbital along the axis of Vzz holds 0.76 electrons, and the two across it 0.48 each on average. These counts move charge from anions to cations, so they compare only between sites with like neighbours, and to about 0.03 electron. In our tests such counts followed large changes of a gradient, but not always those of about 10%.", "The remaining notes are on the crystal's structure and ground state.", "The crystal's relaxation moved far from the starting structure.", "The crystal lies 57 meV per atom above another structure of this formula, a measured one (COD 1528321) in space group Pnma too, whose strongest bonds, judged by their lengths, form chains."]}, "run_times": {"this_property": ["r²SCAN+rVV10 single point with electric field gradients (12 atoms, 224 k-points): 15 s on 4 vCPUs (AMD EPYC).", "r²SCAN+rVV10 single point (12 atoms, 224 k-points): 22 s on 4 vCPUs (AMD EPYC).", "Together these used 2.5 vCPU-minutes."]}}